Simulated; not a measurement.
{"formula": "AgAsS2", "space_group": "C2/c", "property": "relaxed structure and formation energy", "method": {"name": "r²SCAN", "program": "dft", "known_error": "On compounds other than oxides and halides in our tests, it missed measured formation enthalpies by 0.06 eV per atom and volumes by 1.6% on average. Its competing phases and elements may have used any of our builds. Put on one zero, their energies agreed within 0.13 meV per atom in nine of ten, but about one magnetic run in fifty ended in another state."}, "notes": ["The hull is built from a list of measured and predicted phases of these elements, in the same method. Most of those were relaxed by a learned potential and then loosely by DFT, which in a few left the potential's cell as it was.", "In our tests the cohesive energies of 22 transition metals missed by 0.4 eV per atom on average, and a compound carries its elements' errors in proportion.", "The formation energy is relative to fcc Ag, black As (not its usual form) and orthorhombic S₈.", "r²SCAN puts Cu's and Ag's filled d levels too high, so such a compound's gap is typically 0.6 to 1.1 eV too narrow, and can close."], "structure": {"cell": {"a": 7.599, "b": 7.96, "c": 6.45, "beta": 122.29}, "sites": [["Ag", "4e", 0, 0.1161, 0.25], ["As", "4e", 0, 0.5932, 0.25], ["S", "8f", 0.2184, 0.4079, 0.2348]], "relaxed_in": "r²SCAN", "before_relaxation": {"source": "a calculated one from the Alexandria database", "space_group": "P-1", "cell": {"a": 5.271, "b": 5.808, "c": 6.491, "alpha": 111.36, "beta": 110.41, "gamma": 93.01}, "sites": [["Ag", "2i", 0.1209, 0.4084, 0.2369], ["As", "2i", 0.3964, 0.08, 0.7454], ["S", "2i", 0.1783, 0.8735, 0.272], ["S", "2i", 0.382, 0.6974, 0.7722]]}}, "values": {"formation_energy_eV_per_atom": -0.136, "energy_above_hull_meV_per_atom": 41, "cohesive_energy_eV_per_atom": 3.05, "band_gap_eV": 0.82, "gap_is_direct": false, "least_direct_gap_eV": 0.9, "density_g_per_cm3": 4.97, "volume_Å3_per_atom": 20.61, "magnetic_order": "none", "dimensions_of_bonding": 3, "is_polar": false, "nearest_neighbours_Å": {"As–S": 2.26, "Ag–S": 2.67}, "neighbours": {"Ag": "6 S (2 at 2.67, 2 at 2.84 and 2 at 2.89 Å) [AgS₆ octahedron, angles 73 to 103°]", "As": "4 S (2 at 2.26 and 2 at 2.64 Å, the nearest two 99° apart)", "S": "2 As at 2.26 and 2.64 Å and 3 Ag (1 at 2.67, 1 at 2.84 and 1 at 2.89 Å)"}, "shortest_distances_of_other_pairs_Å": {"Ag–Ag": 3.72}, "lowest_mixture_of_other_formulas": [{"formula": "Ag3AsS3", "space_group": "C2/c", "share_of_atoms": 0.583, "formation_energy_eV_per_atom": -0.17, "structure_is_from": "the Materials Project"}, {"formula": "As2S3", "space_group": "P2_1/c", "share_of_atoms": 0.417, "formation_energy_eV_per_atom": -0.168, "structure_is_from": "the Materials Project"}], "energy_above_that_mixture_meV_per_atom": 33}, "measured": ["Measured on AgAsS2 (phase not stated): band gap 2.08 eV (295 K, indirect, polarization perpendicular to crystal axis, indirect absorption edge).", "Measured on AgAsS2 (phase not stated): band gap 1.95 eV.", "Measured on AgAsS2 (smithite, C2/c): density 4.88 g/cm³.", "Measured on AgAsS2 (smithite, C2/c): density 4.88 g/cm³ (directly measured on mineral).", "Measured on AgAsS2 (phase not stated): smallest direct gap 2.14 eV (293 K, photoconductivity spectral maximum).", "Measured on AgAsS2 (R-3): volume 21.44 Å³/atom (diffraction)."], "notes_on_the_results": {"notes": ["DFT reaches this structure both by itself and after a learned potential has taken the relaxation's first steps. No distortion of lower symmetry was looked for, except any that an order of spins or orbitals brings, so the crystal may be unstable against one.", "The crystal's relaxation began in space group P-1 with 8 atoms in the primitive cell, and ended within 0.03 Å of the higher symmetry of space group C2/c.", "Through its 6 S, Ag shares edges with 4 Ag and 3 As, and corners with 4 Ag (Ag–S–Ag 164°) and 6 As. Through its 4 S, As shares edges with 3 Ag and 2 As, and corners with 6 Ag.", "The crystal lies 41 meV per atom above another structure of this formula, a measured one (COD 9008166) in space group R-3. That structure has a formation energy of −0.177 eV per atom and 22.1 Å³ per atom, and is listed with 24 atoms in its primitive cell. On its own mesh of k-points, that structure's gap is 1.8 eV in r²SCAN.", "No moments survive from a start with parallel spins.", "The band gap is indirect, from a point near k = (0.88, 0, −0.39) to a point near k = (0.01, 1, 0.2). At their nearest, the two edges' k-points lie 0.29 Å⁻¹ apart. The least direct gap lies at a point near k = (0.95, 0.01, −0.26). Here k is in the reciprocal axes of the conventional cell."]}, "run_times": {"relaxation_and_ground_state": ["The learned potential PET-MAD, first guess at the structure, which DFT may not use (8 atoms): 9 s on 4 vCPUs (AMD EPYC).", "r²SCAN single point, 2 runs (8 atoms, 64 k-points, spin-polarised): 17 to 24 s each on 4 vCPUs (Intel Xeon).", "r²SCAN single point, 2 runs (8 atoms, 288 k-points): 7 to 10 s each on 16 vCPUs (Intel Xeon).", "r²SCAN relaxation, 4 runs (8 atoms): from 8 s (64 k-points, 6 steps) to 19 s (150 k-points, 9 steps) on 16 vCPUs, summing to 50 s.", "r²SCAN single point with band energies (8 atoms, 150 k-points, bands at 396 k-points): 10 s on 16 vCPUs (Intel Xeon).", "r²SCAN single point with band energies, 2 runs (8 atoms, 150 k-points): 17 s (bands at 30 k-points) and 22 s (bands at 61 k-points) on 4 vCPUs (Intel Xeon).", "Together these used 26 vCPU-minutes."]}}